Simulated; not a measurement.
{"formula": "InGaBi2", "space_group": "C2/m", "property": "band gap", "method": {"name": "HSE06, without phonons or spin–orbit coupling, but for the values that name the coupling", "program": "dft", "known_error": "In our tests HSE06 closed several narrow gaps, of up to 0.3 eV, and an optical one of 0.75 eV. A zero can also be false where the real crystal has a lower symmetry."}, "structure": {"cell": {"a": 6.937, "b": 5.379, "c": 11.933, "beta": 91.9}, "sites": [["In", "4i", 0.0824, 0, 0.2967], ["Ga", "4i", 0.4347, 0, 0.1884], ["Bi", "4i", 0.1971, 0, 0.9104], ["Bi", "4i", 0.3422, 0, 0.5885]], "relaxed_in": "r²SCAN+rVV10", "starting_structure": "a calculated one from the Alexandria database"}, "values": {"band_gap_eV": 0.0, "band_gap_with_spin_orbit_eV": 0.0}, "ground_state": {"method": "r²SCAN+rVV10", "program": "dft", "energy_above_hull_meV_per_atom": 78, "band_gap_eV": 0.0, "band_gap_with_spin_orbit_eV": 0.0, "magnetic_order": "none"}, "notes_on_the_results": {"notes": ["When HSE06 is made self-consistent with spin–orbit coupling, there is still no gap.", "The remaining notes are on the crystal's structure and ground state.", "Spin–orbit coupling takes the ground state's density of states at the Fermi level from 0.32 to 0.40 per eV per atom."]}, "run_times": {"this_property": ["HSE06 single point with band energies (8 atoms, 72 k-points, bands at 8 k-points): 26 s on 16 vCPUs (AMD EPYC).", "r²SCAN+SOC single point with band energies (8 atoms, 120 k-points, with a search for the band edges over many further k-points): 26 s on 16 vCPUs (AMD EPYC).", "HSE06+SOC single point with band energies (8 atoms, 72 k-points, bands at 4 k-points): 2.4 min on 32 vCPUs (AMD EPYC).", "r²SCAN single point (8 atoms, 48 k-points): 9 s on 4 vCPUs (AMD EPYC).", "r²SCAN single point (8 atoms, 432 k-points): 11 s on 16 vCPUs (AMD EPYC).", "r²SCAN single point with band energies (8 atoms, 216 k-points, bands at 298 k-points): 12 s on 16 vCPUs (AMD EPYC).", "Together these used 96 vCPU-minutes."]}}